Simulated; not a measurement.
{"formula": "GaAlF6", "space_group": "R-3", "property": "point defect", "of": {"defect": "Mg on Ga's site"}, "method": {"name": "r²SCAN supercell at one k-point, searched from several starting structures in PBEsol, relaxed in VASP, given its energies by single points in our DFT code, corrected for its size, and set against HSE06's band edges", "program": "VASP 6.6.1 for the supercells' structures, with our DFT code for their energies, our DFT code for the band edges and the permittivity, and pydefect 0.10.1 for the correction", "known_error": "Twenty-four acceptors' levels were 0.26 eV from measured ones on average, and mostly too deep, and localised holes were up to 0.8 eV too deep; formation energies were 0.5 eV off for Schottky and Frenkel pairs, nearly all in halides, and a like calculation of neutral oxygen vacancies was 0.8 eV off. All those tests but the oxygen vacancies' had VASP's energies for the supercells, and not our DFT code's. The cells weren't relaxed again in our DFT code, which would usually change the energies only slightly. A capture's relaxation and emission peak are more sensitive to that."}, "notes": ["Charges from +1 to −1 were calculated, in a supercell of 64 atoms whose images lie 9.8 Å apart. There, at one mean-value k-point, away from Γ, VASP relaxed twelve defect structures with PBEsol, and then, with r²SCAN, the best at each charge that the defect held. A relaxation stops, often at its first step in the second functional, once it is predicted to gain under 4 meV more in the first or 8 meV in the second, and that gain is counted. One that runs out of steps may have up to 50 meV left. The size correction (after Kumagai and Oba) uses a static permittivity of 5.2 to 5.7 by axis.", "The remaining notes are on the crystal's structure and ground state.", "The gap of a halide in r²SCAN is typically 25 to 35% too narrow, by our tests."], "caution": "Some of these results are doubtful; see the notes after them.", "values": {"host_band_gap_eV": 8.92, "stable_charges": [0, -1], "further_charges_may_be_stable": true, "transition_levels": [{"charges": "0/-1", "above_valence_band_eV": 3.21, "below_conduction_band_eV": 5.72, "kind": "hole localised at the defect"}], "formation_energy_with_fermi_level_at_valence_band_top_eV": {"0": 0.97, "-1": 4.18}, "formation_energy_with_fermi_level_in_mid_gap_eV": -0.29, "growth_for_these_energies": {"favours_the_defect": "most", "chemical_potentials_from_elements_at_0_K_eV": {"Mg": -9.33, "Ga": -8.34}, "in_equilibrium_with": ["F₂ gas at 1000 K and 1 bar", "solid GaF₃ from the Materials Project", "solid MgF₂ from the Materials Project"]}, "unpaired_electrons": {"0": 1, "-1": 0}, "capture_of_a_carrier": {"charge_before": 0, "captures": "electron", "zero_phonon_line_eV": 5.72, "relaxation_energy_eV": 2.17, "mean_phonon_energy_meV": 53, "huang_rhys_factor": 40.8, "classical_barrier_to_nonradiative_capture_eV": 1.45, "emission_peak_if_radiative_eV": 3.55, "emission_width_at_300_K_eV": 0.91}}, "structure": {"cell": {"a": 4.903, "c": 12.792}, "sites": [["Ga", "3a", 0, 0, 0], ["Al", "3b", 0, 0, 0.5], ["F", "18f", 0.0082, 0.3986, 0.2481]], "relaxed_in": "r²SCAN", "starting_structure": "a calculated one from the Alexandria database"}, "ground_state": {"method": "r²SCAN", "program": "our DFT code", "energy_above_hull_meV_per_atom": 4, "magnetic_order": "none"}, "notes_on_the_results": {"notes": ["Aligned by the mean electrostatic potential, HSE06's valence-band top lies 1.15 eV below r²SCAN's, and its conduction-band bottom 0.36 eV above r²SCAN's, whose gap is 7.41 eV with the supercell's settings. Unless it is said below, a deep level stays put while those edges move, so its depth changes by that edge's shift.", "The formation energies and levels are from single points in our DFT code with r²SCAN, at the same k-point, on the structures that VASP relaxed: the perfect cell's and the defect's at charges of +1, 0 and −1, and also as the trapped hole distorts it. The elements' energies are our DFT code's too, as the chemical potentials are. The structures, the spins, the orbitals that decide which states count and the relaxation that follows a capture are VASP's. So are r²SCAN's own gap and band edges above, and the energy by which the perfect crystal traps a carrier, which therefore compares only roughly with the energies here.", "At the level (0/−1) the hole is localised on a single F (one with 1 Al and 1 Mg neighbours). Its energy is taken from the orbital that it empties, in the distorted cell with that orbital filled, since r²SCAN would spread it out, and moves with the valence-band top from r²SCAN to HSE06. It isn't known whether the defect can turn positive, since no starting structure put a second hole into the first one's distortion.", "At a charge of −1, it has 6 F at 1.94 Å, where Ga had 6 F at 1.89 Å. At a charge of 0 the defect has the localised hole. 92% of its orbital is on one F. The F's bond to Al, of 1.74 Å, lengthens by 0.32 Å, and its bond to Mg, of 1.94 Å, lengthens by 0.24 Å. The F moves 0.20 Å relative to those neighbours.", "These energies put the crystal 4 meV per atom above its competing phases of other formulas, which is within the functional's error, so it is taken as level with them, which narrows the chemical potentials' range or fixes them.", "At a charge of 0 the defect can capture an electron from the conduction-band bottom, which frees 5.72 eV. The atoms then move, by 2.7 amu^½ Å in mass-weighted distance, and give 2.17 eV to phonons, so the emission peaks at 3.55 eV. Of that relaxation, 0.66 eV is the correction for the cell's size, mostly for the ions' polarisation beyond it. The motion and its forces are only those within the cell. By the forces that set off that motion, the phonons' mean energy is 53 meV, and so the Huang–Rhys factor is 41. That makes the band 0.80 eV wide at half its height in the cold, and 0.91 eV at 300 K. The two states' parabolas cross 1.5 eV up, which is the classical barrier to capture without light. Any error in HSE06's gap passes into these energies. Stiff modes rule the phonons' mean energy, so the Huang–Rhys factor is a lower bound. The electron is taken from its band's edge, though by this method it first traps itself in this crystal, by 0.82 eV, which would lower the zero-phonon line by as much. In our tests in GaN, this method's emission peaks were 0.15 to 0.9 eV too low.", "By this method a hole also traps itself in the perfect crystal, by 1.74 eV, so no more than the rest of its depth binds it to the defect.", "With the Fermi level at the valence-band top, the formation energy is 2.16 eV at a charge of +1. By these runs that charge is never stable, and in a larger cell the defect may not keep it.", "F₂ is taken as no richer than at 1000 K and 1 bar, and all else is at 0 K. With the Fermi level less than 4.75 eV below the conduction-band bottom its energy is below zero, so it would form until it had pushed the Fermi level back.", "Only the nearest neighbours are listed, so longer bonds may be left out. HSE06 often makes so wide a gap too narrow, by a few tenths of an eV or, in the widest, by over 2 eV, so levels may lie further from one edge or both than is given, and one just inside the true gap may be missed. The edges' error also passes into the formation energies of charged states, and of those with a shallow or localised carrier."]}, "run_times": {"this_property": ["Our DFT code, r²SCAN single point (8 atoms, 100 k-points): 5 s on 4 vCPUs (AMD EPYC).", "Our DFT code, HSE06 single point with band energies (8 atoms, 4×4×4 k-mesh, bands at 1 k-point): 15 s on 16 vCPUs (AMD EPYC).", "Our DFT code, r²SCAN single point with band energies (8 atoms, 6×6×6 k-mesh, bands at 4 k-points): 6 s on 4 vCPUs (AMD EPYC).", "Our DFT code, r²SCAN DFPT Γ-point phonons, permittivity and Born charges with their ground state (8 atoms, 100 k-points, further k-points of its own for the field's response): 11 s on 16 vCPUs (AMD EPYC).", "pydefect, finite-size charge corrections, 17 runs: 2 to 3 s each on 4 vCPUs, summing to 35 s.", "Our DFT code, r²SCAN single point, 5 runs (64 atoms, 1 k-point): from 11 s to 73 s (spin-polarised) on 4 vCPUs (Intel Xeon), summing to 2.9 min.", "Our DFT code, r²SCAN single point with band energies (8 atoms, 6×6×6 k-mesh, bands at 18 k-points): 16 s on 4 vCPUs (Intel Xeon).", "Its runs, timed or not, include those on the perfect crystal, and any on an element, but not those behind its hull of competing phases."]}}